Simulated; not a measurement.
{"formula": "InSb2Se4Cl", "space_group": "C2/m", "property": "Mössbauer parameters", "of": {"nucleus": "121Sb"}, "method": {"name": "r²SCAN+rVV10", "program": "dft", "known_error": "In our tests its isomer shifts missed 16 measured ones by 0.5 mm/s on average, and its quadrupole couplings missed 83 measured ones of various elements, three of them Sb's, by 10% in the median."}, "notes": ["The parameters are for atoms at rest. Velocities are for the γ ray of 37.13 keV. The coupling is eQVzz, for the ground level's tabulated quadrupole moment Q of −543 mb (Stone, IAEA, INDC(NDS)-0833, 2021). A site's number counts its element's sites in the structure's order.", "The isomer shift is against InSb, from the density at the nucleus by a straight line that is fitted to the measured shifts of 16 sites. In our tests that line put InSb itself at +0.47 mm/s, and not at zero. How well it ranks similar crystals hasn't been tested.", "Spin–orbit coupling is left out, which can move the gradients at and beside In and Sb. In our tests it moved some heavy elements' by next to nothing, and Bi's in Bi₂Se₃ by over half.", "The remaining notes are on the crystal's structure and ground state.", "The gap in r²SCAN+rVV10 is typically 20 to 30% too narrow, by our tests."], "values": {"sites": {"Sb1": {"isomer_shift_mm_per_s": -6.48, "quadrupole_coupling_mm_per_s": 6.13, "Vzz_1e21_V_per_m2": -14.0, "asymmetry": 0.06, "Vzz_axis": "at 16° to its shortest bond (to Se)"}, "Sb2": {"isomer_shift_mm_per_s": -5.72, "quadrupole_coupling_mm_per_s": 7.99, "Vzz_1e21_V_per_m2": -18.2, "asymmetry": 0.18, "Vzz_axis": "at 27° to its shortest bond (to Se)"}}, "mean_isomer_shift_mm_per_s": -6.1}, "structure": {"cell": {"a": 20.765, "b": 3.984, "c": 11.861, "beta": 117.77}, "sites": [["In", "4i", 0.1636, 0, 0.4449], ["Sb", "4i", 0.2018, 0, 0.0926], ["Sb", "4i", 0.451, 0, 0.2277], ["Se", "4i", 0.0385, 0, 0.2235], ["Se", "4i", 0.1811, 0, 0.8568], ["Se", "4i", 0.2884, 0, 0.6572], ["Se", "4i", 0.4042, 0, 0.9813], ["Cl", "4i", 0.3903, 0, 0.4684]], "relaxed_in": "r²SCAN+rVV10", "starting_structure": "a guess, made by putting other elements into another crystal's structure, and relaxing or resizing it with learned potentials"}, "ground_state": {"method": "r²SCAN+rVV10", "program": "dft", "energy_above_hull_meV_per_atom": 0, "magnetic_order": "none"}, "notes_on_the_results": {"notes": ["By Löwdin's projections, Sb1's valence shell holds 1.90 s and 2.46 p electrons, of which the p orbital along the axis of Vzz holds 0.88 electrons, and the two across it 0.79 each on average; Sb2's valence shell holds 1.88 s and 2.48 p electrons, of which the p orbital along the axis of Vzz holds 0.91 electrons, and the two across it 0.78 each on average. These counts move charge from anions to cations, so they compare only between sites with like neighbours, and to about 0.03 electron. In our tests an imbalance of under 0.2 electron followed the gradient poorly. In a few test crystals an s electron was worth about −19 mm/s of shift, and a p electron +1."]}, "run_times": {"this_property": ["r²SCAN+rVV10 single point with electric field gradients (16 atoms, 90 k-points): 30 s on 16 vCPUs (Intel Xeon).", "r²SCAN+rVV10 single point (16 atoms, 90 k-points): 41 s on 16 vCPUs (Intel Xeon).", "Together these used 19 vCPU-minutes."]}}